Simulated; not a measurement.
{"property": "formation energy and charge levels of a defect in a 2D semiconductor or insulator", "host": "monolayer WSSe (Janus 2H)", "formula": "WSSe", "defect": "B on a site of S", "symbol": "B_S", "series": ["Atoms on a site of S, in monolayer WSSe, with what is put in changing", "Monolayers with B on the site of an anion, with the host changing"], "method": "Plane-wave PAW DFT in our DFT code, on a free-standing monolayer that repeats only in its plane, with no symmetry and no vibrations. r²SCAN+rVV10 made 67 rough relaxations in a cell of 48 sites at one k-point, from different sites, remade bonds, random moves and net spins, and from the lowest neutral shapes among 120 relaxations in a learned potential. The search had no starts from the learned potential PET-MAD. In 3,051 other cases its starts gave a neutral form over 0.1 eV (4% of a typical gap) below the other first starts' in 1.0%, and such a form of another defect in 2.4%. That test covered only neutral states. r²SCAN+rVV10 relaxed the lowest few at each charge in the main cell of 108 sites at Γ, and HSE06, which has no dispersion here, relaxed the lowest few of those, and each charge's shape at the next. r²SCAN+rVV10 also tried HSE06's lowest. rev-vdW-DF2 relaxed only r²SCAN+rVV10's lowest, or failing that HSE06's. Each of these three functionals has its own lattice, which is held. Forces were brought under 0.025 eV/Å. The charges from −2 to +2 were tried. The screened hybrid is a single point on HSE06's structure. It is r²SCAN with a share of exact exchange that follows the sheet's calculated screening, from 7% at short range to 100% at long range. Spin–orbit coupling is only in the values that name it, which are single points with any moment along the normal. Each listed charge's lowest state in the main cell was tested by our DFT code's search for lower electronic states. A charged cell is corrected to a lone defect by our own form of the dielectric-slab correction (after Komsa and others, Phys. Rev. X 4, 031044), with r²SCAN+rVV10's static polarisabilities and the far atoms' potentials.", "lab_check_and_known_error": "This kind missed its lab check for levels, sites and ionisation energies, and passed it for the type of doping. The levels were measured by tunnelling in Mo and W dichalcogenides on substrates, while these sheets are free, and are themselves uncertain by 0.1 to 0.35 eV. With spin–orbit shifts added, HSE06's one-electron levels missed 21 measured depths by 0.30 eV on average (14% of the gap, against a mark of 10%), mostly by being shallower, and ordered 87% of clearly different pairs rightly. Its charge transition levels missed 12 by 0.29 eV (15%), the screened hybrid's by 0.27 (14%), and both ordered only 55% rightly. HSE06 had the measured type of doping in 24 of 26 cases, and the site, shape or spin in 10 of 14, some of them measured on thicker crystals, and two hosts' ionisation energies missed by 3% on average. Before doubtful measurements were set aside those were 25 of 29, 10 of 15 and, for three hosts, 6%. No formation energy was checked against a measurement. In r²SCAN+rVV10, and mostly in Mo and W dichalcogenides, a cell about twice as large moved formation energies and levels by 0.02 eV on average (under 1% of the mean energy or gap), though a shallow carrier's can move by 0.2. In that functional VASP repeated 49 formation energies to 0.02 eV on average (0.7% of their mean size), and 99 levels to under 0.01 eV (0.3% of the gap). In 59 cases from across this kind, a search with three times the starts found an HSE06 state that was over 0.1 eV lower (4% of a typical gap) at 10 of 195 charges, by up to 0.85 eV, though at none in a Mo or W dichalcogenide.", "definitions": "A defect counts as named while its guests stay near their sites and no other atom leaves its own by most of a bond. Other defects of the same atoms, such as swaps, weren't searched in full. Charge transition levels are thermodynamic, between the lowest shapes and spins found at each charge, and include the weakly screened energy of charging a sheet in vacuum. Of the band gaps, only the screened hybrid's and G₀W₀'s have that energy too, so a level just beyond another method's edge (a negative depth) can be inside a free sheet's gap. The screened hybrid's depths can be a few tenths of an eV too large, as its gap is mostly wider than G₀W₀'s and lacks spin–orbit coupling. A substrate or a dielectric would narrow the gap, and make donors and acceptors shallower. A carrier spreads over the cell if its mean weight on the outer half of the atoms is over 60% of that on all. A charge that is only such a carrier isn't counted, and a method that doesn't hold a charge has no value for its levels. A defect that is positive at mid-gap acts as a donor, and one that is negative as an acceptor, while a neutral one may still be a deep trap. There two charges are given where a level lies within 0.1 eV, and a neutral defect's spread carrier counts as given up. The screening length is 2π times the in-plane polarisability. One-electron levels are Kohn–Sham eigenvalues above that method's valence band, aligned by the far atoms with no charge correction. They're among the ten bands on either side of the last filled one, less those that spread over the cell. Without spin or spin–orbit coupling each holds two electrons. HSE06's solid reservoirs have r²SCAN+rVV10's cells, which are scaled to its own minimum unless they hold layers, chains or molecules. In a limit that is rich in one of the host's elements, the monolayer sets the other's, and no further compound is considered. A method in which the monolayer is unstable against its elements has no such limits. Heights count from the bent sheet, and nearest atoms are in Å from the defect's middle, with z along the normal. Moments are Hirshfeld's. A small v is a vacancy.", "notes": ["At the charge +2, r²SCAN+rVV10 didn't hold a further hole at the defect.", "In r²SCAN+rVV10 the level to the charge -2 lies well inside the conduction band, and isn't listed."], "host_values": {"vacuum": "Energies count from the mean of the two faces' vacuum levels. In HSE06 that of the S face, at positive z, lies 0.74 eV above the Se face's.", "lattice_constants_Å": {"HSE06": [3.222], "r²SCAN+rVV10": [3.234], "rev-vdW-DF2": [3.238]}, "bonds_in_HSE06_Å": {"W–S": [2.41], "W–Se": [2.52]}, "band_gap_eV": {"HSE06": 2.24, "screened hybrid": 2.76, "r²SCAN+rVV10": 1.85, "rev-vdW-DF2": 1.74, "r²SCAN+rVV10 with spin–orbit coupling": 1.58, "G₀W₀ from r²SCAN, on HSE06's structure": 2.54}, "valence_band_from_the_vacuum_eV": {"HSE06": -5.82, "screened hybrid": -6.12, "r²SCAN+rVV10": -5.67, "rev-vdW-DF2": -5.64, "r²SCAN+rVV10 with spin–orbit coupling": -5.43}, "static_screening_length_in_r²SCAN+rVV10_Å": 41.2, "formation_energy_eV_per_formula_unit": {"HSE06": -2.31, "r²SCAN+rVV10": -2.05, "rev-vdW-DF2": -1.95}}, "formation_energy_when_neutral_eV": {"from α-B and α-S": {"HSE06": 4.17, "r²SCAN+rVV10": 4.11, "rev-vdW-DF2": 3.99}}, "charge_with_the_Fermi_level_at_mid_gap": {"HSE06": "-1", "screened hybrid": "-1", "r²SCAN+rVV10": "-1", "rev-vdW-DF2": "-1"}, "charges_stable_within_the_gap": {"HSE06": [0, -1], "screened hybrid": [1, 0, -1]}, "charge_transition_levels": [{"transition": "(+1/0)", "from_the_vacuum_eV": {"HSE06": -5.83, "screened hybrid": -5.84, "r²SCAN+rVV10": -5.79, "rev-vdW-DF2": -5.77, "r²SCAN+rVV10 with spin–orbit coupling": -5.72}, "above_the_valence_band_eV": {"HSE06": -0.02, "screened hybrid": 0.28, "r²SCAN+rVV10": -0.12, "rev-vdW-DF2": -0.13, "r²SCAN+rVV10 with spin–orbit coupling": -0.29}, "below_the_conduction_band_eV": {"HSE06": 2.25, "screened hybrid": 2.49, "r²SCAN+rVV10": 1.97, "rev-vdW-DF2": 1.88, "r²SCAN+rVV10 with spin–orbit coupling": 1.87}}, {"transition": "(0/-1)", "from_the_vacuum_eV": {"HSE06": -4.91, "screened hybrid": -4.9, "r²SCAN+rVV10": -4.88, "rev-vdW-DF2": -4.91, "r²SCAN+rVV10 with spin–orbit coupling": -4.84}, "above_the_valence_band_eV": {"HSE06": 0.9, "screened hybrid": 1.21, "r²SCAN+rVV10": 0.79, "rev-vdW-DF2": 0.73, "r²SCAN+rVV10 with spin–orbit coupling": 0.59}, "below_the_conduction_band_eV": {"HSE06": 1.34, "screened hybrid": 1.55, "r²SCAN+rVV10": 1.06, "rev-vdW-DF2": 1.02, "r²SCAN+rVV10 with spin–orbit coupling": 0.99}}], "agreement_of_the_methods": "HSE06, r²SCAN+rVV10 and rev-vdW-DF2 agree on the sign of the formation energy from the elements, and span 0.18 eV, or 4% of the largest. HSE06, screened hybrid, r²SCAN+rVV10 and rev-vdW-DF2 agree on its charge at mid-gap. From the vacuum, the 4 functionals' (+1/0) levels span 0.07 eV, or 3% of HSE06's gap. From the vacuum, the 4 functionals' (0/-1) levels span 0.03 eV, or 1% of HSE06's gap.", "states": [{"charge": 1, "method": "HSE06", "net_spin_μB": 0, "structure": "One B lies 0.70 Å inwards and 0.21 Å sideways from a site of S, with 3 W at 2.06, 2.08 and 2.28 Å.", "Bader_charges_e": ["B -0.44"], "one_electron_levels_in_the_gap_eV": {"HSE06": ["0.63: empty, 59% on W, 15% on S, 15% on Se, 11% on B", "2.03: empty, 72% on W, 14% on Se, 12% on S"], "r²SCAN+rVV10 with spin–orbit coupling": ["0.17 (×2): empty", "1.41 (×2): empty"]}, "charge_correction_eV": 0.76, "nearest_atoms": ["B 0.00 0.00 0.90", "W 1.73 0.71 0.04", "W -1.78 0.68 0.06", "W -0.05 -2.12 0.08", "Se -0.03 -0.22 -1.56", "S 1.61 2.55 1.60", "S -1.65 2.54 1.60", "S 1.59 -2.96 1.59", "S -1.66 -2.97 1.60", "S 3.24 -0.22 1.61", "S -3.30 -0.23 1.62", "W -0.02 3.51 0.10"], "next_states_found": [{"higher_by_eV": {"HSE06": 0.14}, "net_spin_μB": 2, "structure": "One B lies 0.71 Å inwards from a site of S, with 3 W at 2.12 Å."}]}, {"charge": 0, "method": "HSE06", "net_spin_μB": 1, "structure": "One B lies 0.63 Å inwards and 0.11 Å sideways from a site of S, with 3 W at 2.09 (×2) and 2.21 Å.", "largest_moments_μB": ["W 0.34", "W 0.14", "B 0.09", "W 0.09", "W 0.06"], "Bader_charges_e": ["B -0.43"], "one_electron_levels_in_the_gap_eV": {"HSE06": ["0.12: up, filled, 64% on W, 16% on Se, 14% on S, 6% on B", "0.83: down, empty, 59% on W, 14% on S, 14% on Se, 13% on B"], "r²SCAN+rVV10 with spin–orbit coupling": ["0.32: empty"]}, "nearest_atoms": ["B 0.00 0.00 0.95", "W 1.68 0.82 0.02", "W -1.71 0.81 0.03", "W -0.02 -2.01 0.04", "Se -0.01 -0.11 -1.62", "S 1.60 2.66 1.58", "S -1.62 2.65 1.58", "S 1.60 -2.86 1.58", "S -1.63 -2.86 1.58", "S 3.22 -0.11 1.59", "S -3.24 -0.12 1.59", "W -0.01 3.62 0.07", "W 3.23 -1.95 0.05", "W -3.25 -1.95 0.05"]}, {"charge": -1, "method": "HSE06", "net_spin_μB": 0, "structure": "One B lies 0.60 Å inwards from a site of S, with 3 W at 2.13 Å.", "Bader_charges_e": ["B -0.41"], "one_electron_levels_in_the_gap_eV": {"HSE06": ["0.30 (×2): filled, 61% on W, 15% on Se, 14% on S, 10% on B"], "r²SCAN+rVV10 with spin–orbit coupling": ["0.04 (×2): filled", "0.25 (×2): filled"]}, "charge_correction_eV": 0.75, "nearest_atoms": ["B 0.00 0.00 0.96", "W 0.00 -1.90 0.00", "W -1.64 0.95 0.00", "W 1.64 0.95 0.00", "Se 0.00 0.00 -1.67", "S -1.59 2.76 1.57", "S 1.60 -2.76 1.57", "S 3.19 0.00 1.57", "S 1.59 2.76 1.57", "S -3.19 0.00 1.57", "S -1.60 -2.76 1.57", "W 3.23 -1.86 0.04", "W 0.00 3.73 0.04", "W -3.23 -1.86 0.04"]}], "lowest_neutral_shapes_of_the_search": [{"method": "r²SCAN+rVV10, roughly, in the small cell", "above_the_lowest_eV": 0.0, "net_spin_μB": 1, "structure": "One B lies 0.64 Å inwards and 0.09 Å sideways from a site of S, with 3 W at 2.10 (×2) and 2.20 Å."}, {"method": "r²SCAN+rVV10, roughly, in the small cell", "above_the_lowest_eV": 2.29, "net_spin_μB": 1, "structure": "One B lies 1.97 Å inwards and 0.37 Å sideways from a site of S, with 1 Se at 1.92 Å and 3 W at 1.99 and 2.17 (×2) Å. Of the host's atoms, these have drawn apart: Se–W from 2.52 to 3.63 Å."}], "run_times": ["r²SCAN+rVV10 single point in our DFT code (48 atoms): 16 s on 4 vCPUs (AMD EPYC).", "r²SCAN+rVV10 rough relaxations of the search, up to eight in turn, in our DFT code, 15 runs (48 atoms): 93 to 1,377 s each on 4 vCPUs (AMD EPYC 9755).", "relaxations with a learned potential, and not DFT (48 atoms): 8 s on one shared H100.", "r²SCAN+rVV10 single point in our DFT code, 5 runs (108 atoms): 33 to 128 s each on 16 vCPUs (AMD EPYC, AMD EPYC 9755).", "r²SCAN+rVV10 relaxation in our DFT code, 7 runs (108 atoms): 122 to 252 s each on 16 vCPUs (AMD EPYC 9755, Intel Xeon 6975P-C).", "HSE06 single point in our DFT code (108 atoms): 14 s on one H200.", "HSE06 relaxation in our DFT code, 5 runs (108 atoms): 14 to 37 s each on one H100.", "HSE06 search for a lower electronic state in our DFT code, 3 runs (108 atoms): 37 to 66 s each on one H100.", "r²SCAN+rVV10 search for a lower electronic state in our DFT code, 3 runs (108 atoms): 460 to 670 s each on 16 vCPUs (AMD EPYC 9755, Intel Xeon 6975P-C).", "screened hybrid single point in our DFT code (108 atoms): 34 s on one H200.", "screened hybrid single point with a search for a lower electronic state in our DFT code, 3 runs (108 atoms): 42 to 88 s each on one H100.", "rev-vdW-DF2 single point in our DFT code (108 atoms): 26 s on 16 vCPUs (AMD EPYC).", "rev-vdW-DF2 relaxation with a search for a lower electronic state in our DFT code, 3 runs (108 atoms): 109 to 233 s each on 16 vCPUs (AMD EPYC 9755, Intel Xeon 6975P-C).", "r²SCAN+rVV10 spin–orbit single point in our DFT code (108 atoms): 15 s on one H200.", "r²SCAN+rVV10 spin–orbit single point with a search for a lower electronic state in our DFT code, 3 runs (108 atoms): 19 to 43 s each on one H100."]}